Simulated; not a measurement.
{"property": "adsorption energy beyond DFT", "adsorbate": "RuCp2", "adsorbate_name": "bis(cyclopentadienyl)ruthenium", "adsorbate_formula": "C10H10Ru", "surface": "TiN(111), with a full layer of O in the places of the next N, and H on one O in three", "series": ["Adsorption of compounds of Ru on TiN(111), with a full layer of O in the places of the next N, and H on one O in three, changing the ligands", "Adsorption of the compounds MCp2 on TiN(111), with a full layer of O in the places of the next N, and H on one O in three, changing the central atom M", "Adsorption of RuCp2 on the metals, nitrides and oxides that meet in selective deposition, changing the surface", "Adsorption of RuCp2 on TiN(111), changing how the surface is ended"], "definition": "The energy of the slab with one adsorbate, less those of the relaxed clean slab and the free adsorbate, so that a negative one means binding. It has no zero-point, thermal or spin–orbit term.", "slab": "The slab was cut from the bulk crystal, with 7 atomic layers, of which 4 are Ti. The lowest 3 are held at the bulk's places. A held layer of O covers its back. Its cell has 48 Ti, 36 N, 24 O and 4 H, and one adsorbate on one side, which is 1.08 per nm².", "structures": "A value beyond DFT is from single points on r²SCAN+rVV10's lattice and structures, and not at its own minimum. The structure with the adsorbate is the lowest found in which it stays whole, from poses that learned potentials proposed. No atom of it is within bonding distance of the surface, and it has no ordinary hydrogen bond.", "methods": {"RPA": "Exact exchange and the RPA's correlation on PBEsol's orbitals, with PAW, cutoffs of 570 eV for the orbitals and 200 eV for the response, and the DFT code's own corrections for that cutoff and for the mesh. It takes the whole slab, without spin, in a cell 28 Å high, with a shifted 2×2 mesh, and the free adsorbate in a box. The slab has Fermi–Dirac smearing of 0.1 eV.", "the functionals": "Plane-wave PAW DFT, with a dipole correction and Gaussian smearing of 0.2 eV, extrapolated to none. r²SCAN+rVV10 relaxed the slabs at a cutoff of 570 eV with a shifted 2×2 mesh, and their energies are single points with a shifted 3×3 mesh. rev-vdW-DF2 and vdW-DF2 each relaxed the lowest structure and its references again, with no search of its own (so a looser form may be lower in it) and with the slab scaled to its own lattice, at 510 eV (570 for vdW-DF2). The free adsorbate is in a box, at Γ with 0.01 eV of smearing, relaxed from a conformer that the learned potential OrbMol chose. The DFT code's cutoffs are the middle of a smooth edge, and its single points have its search for lower electronic states. The slab's runs have no spin, and that with the adsorbate was tested for a magnetic state."}, "known_errors": {"beyond DFT": "This sort of face and adsorbate is unchecked against measurements. In tests of convergence alone, a finer mesh or a higher response cutoff moved the RPA by 0.01 eV (1%) on average.", "the functionals": "This sort of face wasn't checked against measurements. On others r²SCAN+rVV10 mostly bound small adsorbates too strongly, with mean errors of 23% for atoms, radicals and CO on bare metals, 31% for other molecules there and 41% on bare conducting compounds. Against the RPA on its own structures, on Cu, Ru, Mo and TiN, r²SCAN+rVV10 bound molecules more strongly by 0.42 eV on average (44%, in 38 cases), and atoms and radicals by 0.45 eV (12%, in 17). rev-vdW-DF2 did so by 21% and 13%. In 70 random cases, two searches that were at least as thorough as this one differed by over 0.05 eV in five (by up to 1.2 eV, or about 50%), and in a sixth only one of them found a minimum with the molecule whole. So a lower structure is missed in a few per cent or more. In 25 cases, 1.3 to 2 times the area moved the energy by 0.02 eV on average (1%), and 0.19 at most. On ten metallic faces two more held layers moved CO's and O's energies by 0.06 eV on average (2%), and by 0.13 at most."}, "notes": ["The full, ordered layer is an idealised ending."], "adsorption_energy_eV": {"RPA": -0.83, "r²SCAN+rVV10": -0.94, "rev-vdW-DF2": -0.8, "vdW-DF2": -0.76}, "agreement": "All the methods agree on the sign.", "structure": {"about": "In Å, from the slab's nearest atom, with z along the outward normal.", "cell_ang": [[10.347, 0.0, 0.0], [-5.174, 8.961, 0.0], [0.0, 0.0, 31.0]], "adsorbate": ["Ru -2.59 1.47 3.79", "C -0.45 1.36 4.19", "C -1.05 2.33 5.06", "C -1.61 3.36 4.24", "C -1.36 3.04 2.88", "C -0.64 1.80 2.84", "H 0.06 0.46 4.50", "H -1.07 2.29 6.13", "H -2.13 4.24 4.60", "H -1.65 3.63 2.02", "H -0.30 1.29 1.96", "C -3.56 -0.44 4.19", "C -3.84 -0.06 2.85", "C -4.56 1.18 2.88", "C -4.72 1.56 4.24", "C -4.10 0.56 5.06", "H -3.03 -1.32 4.51", "H -3.56 -0.62 1.96", "H -4.93 1.72 2.02", "H -5.22 2.45 4.60", "H -4.05 0.56 6.14"], "nearest_atoms_of_the_slab": ["O 0.00 0.00 0.00", "O -2.59 -1.50 0.00", "O -2.59 4.48 0.00", "O -5.18 2.98 0.00", "H -2.60 1.49 1.11", "O 0.00 2.98 -0.01", "O -5.18 0.00 -0.01", "O -2.59 1.49 0.12", "H -5.17 -2.99 1.08", "H 2.57 1.48 1.08", "Ti -1.69 3.04 -1.02", "Ti -4.38 1.49 -1.02", "Ti -4.27 -1.43 -1.03", "Ti 0.79 1.50 -1.03", "O -5.18 -2.99 0.11", "O -7.76 1.49 0.11", "Ti -1.69 -0.06 -1.01", "Ti -6.86 3.06 -1.02", "Ti -1.80 5.97 -1.02"]}, "run_times": ["the RPA on PBEsol's orbitals, in the DFT code, 2 runs (112 to 133 atoms): 222 to 234 s each on one H200.", "the RPA on PBEsol's orbitals, for the free adsorbate, in the DFT code (21 atoms): 56 s on one H200."]}